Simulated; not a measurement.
{"formula": "La2InGe2", "space_group": "P4/mbm", "property": "surface energy and work function", "of": {"face": "(1 1 0)", "termination": "half a plane of In, with La at 0.75 Å beneath it as cut"}, "method": {"name": "r²SCAN on a slab", "program": "dft", "known_error": "In our r²SCAN tests, work functions were 0.2 eV too low on average and up to 0.7 (37 faces of 16 crystals), and five elements' mean surface energies within 21% of measurement; compounds' are untested."}, "notes": ["The surface stress is rough: in our test on one face of a metal, it went from 0.8 to 1.9 N/m with the mesh and the thickness.", "The cut leaves half of one plane on each side, and a face that ends in a whole plane can have very different values.", "The cut breaks 16.5 La–In (3.60 Å), 8.2 In–Ge (3.10 Å), 8.2 La–Ge (3.15 Å) and 8.2 La–La (4.01 Å) bonds per nm², for the two new faces together.", "The slab is bare and stoichiometric. A learned potential (PET-OMat) chose its cut and starting positions, from which r²SCAN relaxed it. A reconstruction may have been missed, and no other thickness was tried."], "caution": "The crystal's structure or ground state is in some doubt; see the notes after the results.", "values": {"surface_energy_J_per_m2": 0.87, "work_function_eV": 3.21, "tensile_surface_stress_averaged_over_directions_N_per_m": 0.7, "outer_atoms_move_out_from_slab_middle_A": {"In": -0.35}}, "structure": {"cell": {"a": 7.727, "c": 4.446}, "sites": [["La", "4g", 0.181, 0.681, 0], ["In", "2b", 0, 0, 0.5], ["Ge", "4h", 0.3849, 0.8849, 0.5]], "relaxed_in": "r²SCAN", "starting_structure": "a calculated one from the Materials Project", "slab": {"atoms": 30, "thickness_A": 16.4, "surface_cell": {"a": 4.45, "b": 10.93, "gamma": 90.0}}}, "ground_state": {"method": "r²SCAN", "program": "dft", "energy_above_hull_meV_per_atom": 0, "magnetic_order": "none"}, "notes_on_the_results": {"notes": ["Another cut of this face gives 0.9 J/m², as the mean of its two sides.", "The remaining notes are on the crystal's structure and ground state.", "Learned potentials relaxed some other structures of this formula and put them higher, and DFT didn't calculate them, so one may still be lower."]}, "run_times": {"this_property": ["The learned potential PET-OMat, first guess at the structure, which DFT may not use (10 atoms): 13 s on 4 vCPUs (AMD EPYC).", "The learned potential PET-OMat, screening and relaxations of candidate slabs, 3 runs (at most 112 atoms): from 39 s (1 face) to 3.7 min (11 faces) on 16 vCPUs (AMD EPYC), summing to 5.2 min.", "r²SCAN relaxation in a fixed cell, 6 runs (cell with vacuum): from 58 s (20 atoms, 45 k-points, 4 steps) to 4.1 min (60 atoms, 18 k-points, 6 steps) on 16 vCPUs (AMD EPYC), summing to 11 min.", "r²SCAN single point, 11 runs: from 16 s (10 atoms, 819 k-points) to 3.8 min (20 atoms, 494 k-points) on 16 vCPUs (AMD EPYC), summing to 16 min.", "Together these used 8.6 vCPU-hours.", "These runs were for 6 cuts of its faces together."]}}